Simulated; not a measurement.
{"formula": "Y2CoNi3As4", "space_group": "P-4m2", "property": "orbital make-up of the electronic states", "method": {"name": "r²SCAN, with Löwdin's projections of the states", "program": "our DFT code", "known_error": "In our tests on 61 crystals, our DFT code and VASP agreed within 0.05 eV on a centre and 1 point on a share nine times in ten, but another choice of orbitals often changes a share by 10 to 60% of itself, and typically moves a centre by 0.1 eV, or by 0.3 for an early metal's d and 0.7 for a metal's p."}, "notes": ["Our DFT code projects the states on free atoms' orbitals, made orthogonal by Löwdin's method, and our own script averages over energy, so counts and shares are approximate.", "A shell's centre is the mean energy of the middle 80% of its filled states, over all its element's atoms, and its marks are the means around their 10% and 90% points. Its count includes its share of the bonds, so a formally empty shell has one too.", "Energies are from the Fermi level, and states are counted down to −12 eV, or −17 for Y 4d, As 4s and As 4p. A shell may have gaps between its marks, so its centre is a mean and needn't be a level. Weight in a distant band can pull a mark far out, and the centre too.", "Densities of states are of both spins, and are converged to about 5%, except beside narrow peaks and in dips. Those at the Fermi level are averaged over about 0.1 eV, so beside a steep edge they take in its tail.", "The rest of the states lies in shells that aren't named, such as most elements' outer s, or in no orbital, as between the atoms. Most metals' empty p shells aren't projected on, so their neighbours' counts and shares take in part of that weight.", "The d shell of Y is wide enough to take in part of the neighbours' states, so its weight in the filled states and at the Fermi level can be too high.", "The remaining notes are on the crystal's structure and ground state.", "r²SCAN puts the magnetic metals Cr, Fe and Co too low in energy beside many of their compounds, so one that has been made can seem unstable, most of all where that element is among its competing phases.", "r²SCAN can give a metal moments that are too large, or that the real one lacks, and can choose the wrong order."], "caution": "The crystal's structure or ground state is in some doubt; see the notes after the results.", "values": {"filled_shells": {"Y 4d": {"electrons_per_atom": 2.2, "centre_eV": -3.26, "lower_mark_eV": null, "upper_mark_eV": -0.6}, "Co 3d": {"electrons_per_atom": 7.8, "centre_eV": -2.27, "lower_mark_eV": -4.3, "upper_mark_eV": -0.8}, "Ni 3d": {"electrons_per_atom": 8.9, "centre_eV": -2.48, "lower_mark_eV": -4.4, "upper_mark_eV": -1.2}, "As 4s": {"electrons_per_atom": 1.6, "centre_eV": -12.16, "lower_mark_eV": -13.8, "upper_mark_eV": -6.6}, "As 4p": {"electrons_per_atom": 3.8, "centre_eV": -4.66, "lower_mark_eV": -6.9, "upper_mark_eV": -1.5}}, "states_at_the_fermi_level_per_eV_per_atom": 0.24, "mean_states_per_eV_per_atom_in_ranges_from_the_fermi_level": {"−1.5 to 0 eV": 0.64, "−0.3 to 0 eV": 0.27, "0 to 0.3 eV": 0.26, "0 to 1.5 eV": 0.36}, "shares_at_the_fermi_level_percent": {"Ni 3d": 32, "As 4p": 27, "Y 4d": 22, "Co 3d": 10, "As 4s": 3, "the rest": 6}, "states_at_the_fermi_level_per_eV_per_atom_of_its_element": {"Y 4d": 0.26, "Co 3d": 0.25, "Ni 3d": 0.25, "As 4s": 0.018, "As 4p": 0.16}}, "structure": {"cell": {"a": 4.102, "c": 9.451}, "sites": [["Y", "2g", 0, 0.5, 0.2476], ["Co", "1a", 0, 0, 0], ["Ni", "1b", 0.5, 0.5, 0], ["Ni", "2g", 0, 0.5, 0.6209], ["As", "1c", 0.5, 0.5, 0.5], ["As", "1d", 0, 0, 0.5], ["As", "2g", 0, 0.5, 0.8664]], "relaxed_in": "r²SCAN", "starting_structure": "a calculated one from the Alexandria database"}, "ground_state": {"method": "r²SCAN", "program": "our DFT code", "energy_above_hull_meV_per_atom": 65, "magnetic_order": "ferromagnetic", "kind_of_order_is_decided_in_this_method": false}, "notes_on_the_results": {"notes": ["Part of Y 4d lies far down, among the s bands, which pull its lower mark down to −9.8 eV, so that isn't given as a value.", "Within 1.5 eV of the Fermi level the density of states, per eV and atom and averaged over about 0.1 eV, is highest (1.15) at the lower end of that range. Within 1.5 eV of the Fermi level it is lowest (0.24) at −0.05 eV.", "The remaining notes are on the crystal's structure and ground state.", "The magnetic order is undecided, since the lowest states are too close to rank with confidence."]}, "run_times": {"this_property": ["Our DFT code, r²SCAN single point with density of states (10 atoms, 324 k-points, 1,792-point k-mesh for the density of states, spin-polarised): 86 s on 16 vCPUs (AMD EPYC)."]}}